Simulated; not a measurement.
{"formula": "Sc4As3P", "space_group": "Cmmm", "property": "orbital make-up of the electronic states", "method": {"name": "r²SCAN, with Löwdin's projections of the states", "program": "our DFT code", "known_error": "In our tests on 61 crystals, our DFT code and VASP agreed within 0.05 eV on a centre and 1 point on a share nine times in ten, but another choice of orbitals often changes a share by 10 to 60% of itself, and typically moves a centre by 0.1 eV, or by 0.3 for an early metal's d and 0.7 for a metal's p."}, "notes": ["Our DFT code projects the states on free atoms' orbitals, made orthogonal by Löwdin's method, and our own script averages over energy, so counts and shares are approximate.", "A shell's centre is the mean energy of the middle 80% of its filled states, over all its element's atoms, and its marks are the means around their 10% and 90% points. Its count includes its share of the bonds, so a formally empty shell has one too.", "Energies are from the Fermi level, and states are counted down to −17 eV. A shell may have gaps between its marks, so its centre is a mean and needn't be a level. Weight in a distant band can pull a mark far out, and the centre too.", "Densities of states are of both spins, and are converged to about 5%, except beside narrow peaks and in dips. Those at the Fermi level are averaged over about 0.1 eV, so beside a steep edge they take in its tail.", "The rest of the states lies in shells that aren't named, such as most elements' outer s, or in no orbital, as between the atoms. Most metals' empty p shells aren't projected on, so their neighbours' counts and shares take in part of that weight.", "The d shell of Sc is wide enough to take in part of the neighbours' states, so its weight in the filled states and at the Fermi level can be too high."], "structure": {"cell": {"a": 7.685, "b": 10.874, "c": 3.844}, "sites": [["Sc", "4g", 0.245, 0, 0], ["Sc", "4j", 0, 0.2475, 0.5], ["As", "2c", 0.5, 0, 0.5], ["As", "4e", 0.25, 0.25, 0], ["P", "2d", 0, 0, 0.5]], "relaxed_in": "r²SCAN", "starting_structure": "a calculated one from the Alexandria database"}, "values": {"filled_shells": {"Sc 3d": {"electrons_per_atom": 1.8, "centre_eV": null, "lower_mark_eV": null, "upper_mark_eV": -1.2}, "As 4s": {"electrons_per_atom": 1.6, "centre_eV": -10.69, "lower_mark_eV": -11.4, "upper_mark_eV": -9.6}, "As 4p": {"electrons_per_atom": 4.1, "centre_eV": -2.59, "lower_mark_eV": -4.2, "upper_mark_eV": -1.3}, "P 3p": {"electrons_per_atom": 4.1, "centre_eV": -2.71, "lower_mark_eV": -4.2, "upper_mark_eV": -1.5}}, "states_at_the_fermi_level_per_eV_per_atom": 0.11, "mean_states_per_eV_per_atom_in_ranges_from_the_fermi_level": {"−1.5 to 0 eV": 0.3, "−0.3 to 0 eV": 0.096, "0 to 0.3 eV": 0.11, "0 to 1.5 eV": 0.27}, "shares_at_the_fermi_level_percent": {"Sc 3d": 60, "As 4p": 28, "P 3p": 8, "the rest": 4}, "states_at_the_fermi_level_per_eV_per_atom_of_its_element": {"Sc 3d": 0.13, "As 4s": 0.0, "As 4p": 0.081, "P 3p": 0.069}}, "ground_state": {"method": "r²SCAN", "program": "our DFT code", "energy_above_hull_meV_per_atom": 4, "magnetic_order": "none"}, "notes_on_the_results": {"notes": ["Part of Sc 3d lies far down, among the s bands, which pull its lower mark down to −7.5 eV, and can pull its centre too, which comes out at −2.52 eV, so neither is given as a value.", "Within 1.5 eV of the Fermi level the density of states, per eV and atom and averaged over about 0.1 eV, is highest (0.78) at the lower end of that range. Within 1.5 eV of the Fermi level it is lowest (0.094) at −0.05 eV."]}, "run_times": {"this_property": ["Our DFT code, r²SCAN single point with density of states (8 atoms, 324 k-points, 2,057-point k-mesh for the density of states): 21 s on 16 vCPUs (AMD EPYC)."]}}